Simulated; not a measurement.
{"material": "amorphous Mg₀.₈La₀.₂O₁.₁ on 4H-SiC", "family": "amorphous insulators on GaN and silicon carbide", "design": {"channel": "4H-SiC", "host": "Mg", "guest": "La", "share": 0.2, "nitrogen": 0}, "what": "one cell of amorphous Mg₀.₈La₀.₂O₁.₁", "formula": "La12Mg48O66", "method": "Quenched from the melt with the learned potential PET-MAD, which also gave the vibrations, and relaxed with its cell in r²SCAN (our DFT code). The gap with vibrations is from one snapshot, so its difference from the gap at rest is noisy. A gap is at Γ. It passes over one filled level for every 20 anions, and up to as many empty ones that are spread over fewer than ten atoms. The optical permittivity is from r²SCAN in VASP.", "check_against_measurements": {"summary": "Barriers for holes were compared with 18 photoemission values from three groups, mostly of simple oxides on GaN. A change of insulator within one group's values was 0.63 eV off, against 1.03 eV for predicting no change, but among the metal oxides alone it was hardly better than predicting no change. Barriers for electrons failed the same check (1.6 eV off, no better than no change), and oxynitrides, the interface's own dipole and the other properties are unchecked.", "properties": {"barrier for holes": {"bar": "missed, with an error in a change of 0.63 eV, where 0.5 was allowed and predicting no change gives 1.03", "least_change_taken_as_resolved": "0.65 eV"}}, "failed": {"barrier for electrons": "an error in a change of 1.63 eV, against a bar of 0.50 and 1.60 for predicting no change"}}, "known_limit": "Against 12 measured cases on GaN and SiC, ten of this method's conduction edges were within about 0.8 eV, as often high as low. MgO's was about 3 eV too low, and that of an oxide of Al and Ti 1.5 eV too high. So a change in the barrier for electrons between insulators was no better than predicting none.", "caveats": ["By our own rule, a cell is partly crystallised if its cations' strongest Bragg peak is over half a perfect crystal's. Glassy ones have 0.15 to 0.4 of it, and some lie between.", "The hybrid's gaps of these glasses can miss those of real films by about 2 eV either way. Silica's is 9.9 eV against a measured 8.9 (Afanas'ev and Stesmans, 2000), and MgO's barriers on GaN are 2.3 eV for holes and 0.1 for electrons, against a measured 1.2 and 2.8 (Supardan and colleagues, 2019)."], "quench_ps": 14.1, "partly_crystallised": false, "density_g_cm3": 3.942, "optical_permittivity_zz": 3.316, "gap_ev": {"r2scan": 3.48, "hse06": 4.436, "dielectric_dependent_pbe0": 5.637, "dielectric_dependent_pbe0_with_vibrations": 5.464}, "cations": {"La": {"anions_around": 6.75, "median_bond_angstrom": 2.477}, "Mg": {"anions_around": 4.5, "median_bond_angstrom": 2.017}}, "largest_force_left_ev_angstrom": 0.042, "structure_from_learned_potential": {"lattice_angstrom": [[11.78, 0.0, 0.0], [0.0, 11.78, 0.0], [0.0, 0.0, 11.78]], "sites_fractional": [["Mg", 0.6835, 0.7875, 0.1402], ["O", 0.5811, 0.5751, 0.4177], ["O", 0.9258, 0.1777, 0.554], ["O", 0.1385, 0.2817, 0.6213], ["O", 0.0755, 0.2253, 0.8368], ["O", 0.2554, 0.6116, 0.8101], ["O", 0.4837, 0.1712, 0.5024], ["Mg", 0.3594, 0.1513, 0.3914], ["O", 0.9066, 0.4671, 0.0536], ["Mg", 0.5336, 0.1026, 0.9969], ["O", 0.3084, 0.9235, 0.6852], ["O", 0.4391, 0.4779, 0.8693], ["O", 0.4455, 0.7409, 0.8112], ["O", 0.8436, 0.2272, 0.7818], ["Mg", 0.1924, 0.1573, 0.7289], ["O", 0.2203, 0.3807, 0.9626], ["Mg", 0.4411, 0.5458, 0.5136], ["Mg", 0.1478, 0.2886, 0.2348], ["Mg", 0.2062, 0.6883, 0.5421], ["Mg", 0.4045, 0.3956, 0.2647], ["O", 0.6244, 0.7648, 0.623], ["Mg", 0.1875, 0.8009, 0.0974], ["Mg", 0.9704, 0.7091, 0.1151], ["La", 0.3439, 0.8903, 0.3222], ["Mg", 0.7617, 0.2107, 0.6321], ["Mg", 0.9505, 0.5387, 0.5277], ["Mg", 0.4159, 0.5908, 0.7298], ["Mg", 0.0973, 0.1512, 0.5119], ["O", 0.8885, 0.1752, 0.0625], ["La", 0.0954, 0.9381, 0.8218], ["La", 0.3684, 0.6392, 0.9784], ["Mg", 0.1015, 0.6706, 0.8732], ["Mg", 0.4708, 0.8317, 0.6438], ["O", 0.5641, 0.3487, 0.2808], ["Mg", 0.8244, 0.3229, 0.0807], ["Mg", 0.1864, 0.2148, 0.9611], ["La", 0.7299, 0.5622, 0.0142], ["O", 0.2419, 0.069, 0.889], ["O", 0.6981, 0.6112, 0.2166], ["O", 0.6181, 0.3031, 0.7219], ["Mg", 0.3245, 0.1383, 0.1593], ["O", 0.1054, 0.44, 0.1968], ["La", 0.1666, 0.6158, 0.2785], ["O", 0.302, 0.2735, 0.2989], ["Mg", 0.1608, 0.9167, 0.5628], ["O", 0.7163, 0.2936, 0.4846], ["La", 0.4925, 0.6315, 0.2357], ["O", 0.6777, 0.0614, 0.3757], ["O", 0.1774, 0.8014, 0.4175], ["O", 0.9446, 0.9896, 0.9427], ["Mg", 0.6999, 0.2487, 0.8589], ["Mg", 0.6012, 0.0317, 0.536], ["O", 0.0857, 0.0455, 0.6556], ["La", 0.873, 0.2168, 0.3706], ["La", 0.2007, 0.4247, 0.7729], ["O", 0.3447, 0.5216, 0.3626], ["O", 0.3514, 0.4156, 0.603], ["O", 0.8153, 0.3602, 0.2422], ["Mg", 0.7269, 0.7082, 0.7338], ["Mg", 0.4609, 0.2787, 0.6418], ["O", 0.7312, 0.5487, 0.8115], ["Mg", 0.3094, 0.9528, 0.9867], ["Mg", 0.6946, 0.4585, 0.3162], ["Mg", 0.5996, 0.2217, 0.3891], ["O", 0.5444, 0.523, 0.6533], ["O", 0.6741, 0.0934, 0.9064], ["O", 0.2476, 0.0554, 0.4725], ["Mg", 0.9777, 0.2758, 0.6893], ["Mg", 0.5861, 0.4506, 0.7973], ["La", 0.2123, 0.3872, 0.4701], ["Mg", 0.9091, 0.0184, 0.5938], ["O", 0.5238, 0.9958, 0.6911], ["O", 0.5465, 0.8292, 0.2593], ["O", 0.8244, 0.7352, 0.0466], ["Mg", 0.3836, 0.3764, 0.9922], ["Mg", 0.9999, 0.8559, 0.3699], ["O", 0.4631, 0.9659, 0.9396], ["O", 0.6227, 0.1367, 0.1339], ["La", 0.712, 0.4751, 0.5777], ["O", 0.8648, 0.6443, 0.6409], ["Mg", 0.0766, 0.4769, 0.0197], ["O", 0.2507, 0.9608, 0.1375], ["O", 0.7462, 0.0411, 0.627], ["Mg", 0.6714, 0.9927, 0.7692], ["Mg", 0.382, 0.0417, 0.5848], ["O", 0.1637, 0.1777, 0.1183], ["O", 0.3651, 0.6818, 0.5929], ["Mg", 0.7545, 0.0725, 0.0555], ["O", 0.4255, 0.4793, 0.1182], ["Mg", 0.585, 0.0102, 0.2371], ["O", 0.7355, 0.9425, 0.1545], ["O", 0.0514, 0.8351, 0.1903], ["Mg", 0.9418, 0.466, 0.2201], ["O", 0.9806, 0.883, 0.5371], ["O", 0.5623, 0.7097, 0.0358], ["Mg", 0.7961, 0.9602, 0.3059], ["Mg", 0.395, 0.0319, 0.7953], ["O", 0.4791, 0.9115, 0.4848], ["O", 0.9104, 0.4205, 0.6393], ["O", 0.1137, 0.6473, 0.0453], ["O", 0.0417, 0.5155, 0.8474], ["O", 0.8209, 0.8083, 0.3602], ["O", 0.6774, 0.3515, 0.9971], ["O", 0.9715, 0.7763, 0.8275], ["Mg", 0.8525, 0.8445, 0.9234], ["Mg", 0.5537, 0.8238, 0.9074], ["O", 0.2259, 0.8177, 0.9283], ["Mg", 0.5743, 0.2911, 0.123], ["La", 0.0325, 0.029, 0.1398], ["O", 0.112, 0.5593, 0.4873], ["La", 0.6362, 0.7762, 0.4437], ["O", 0.4253, 0.063, 0.2696], ["O", 0.7082, 0.8415, 0.8409], ["O", 0.3547, 0.1701, 0.7073], ["Mg", 0.9742, 0.7648, 0.6546], ["O", 0.9465, 0.0245, 0.3181], ["O", 0.4249, 0.2258, 0.0466], ["Mg", 0.9332, 0.1579, 0.9004], ["O", 0.3127, 0.7211, 0.1813], ["Mg", 0.2856, 0.7715, 0.7535], ["Mg", 0.8979, 0.5264, 0.7671], ["O", 0.9716, 0.6233, 0.2551], ["O", 0.0703, 0.2549, 0.3771], ["Mg", 0.8283, 0.6533, 0.3169], ["O", 0.8242, 0.5242, 0.4173], ["O", 0.1389, 0.7728, 0.6707]]}, "structure_after_r2scan": {"lattice_angstrom": [[11.648, 0.121, -0.046], [0.121, 11.91, -0.06], [-0.046, -0.06, 11.811]], "sites_fractional": [["Mg", 0.6841, 0.7891, 0.1412], ["O", 0.5836, 0.5789, 0.4187], ["O", 0.9236, 0.1782, 0.5531], ["O", 0.1387, 0.2794, 0.6202], ["O", 0.0748, 0.2278, 0.8369], ["O", 0.2539, 0.6118, 0.8082], ["O", 0.4819, 0.1714, 0.5037], ["Mg", 0.358, 0.1485, 0.3921], ["O", 0.909, 0.4657, 0.0555], ["Mg", 0.532, 0.104, 0.9962], ["O", 0.3067, 0.9226, 0.6866], ["O", 0.4431, 0.4804, 0.871], ["O", 0.4465, 0.7404, 0.8119], ["O", 0.8421, 0.2255, 0.7809], ["Mg", 0.1899, 0.1564, 0.7298], ["O", 0.2209, 0.3809, 0.96], ["Mg", 0.4422, 0.5476, 0.5135], ["Mg", 0.147, 0.2884, 0.2354], ["Mg", 0.2055, 0.6892, 0.5407], ["Mg", 0.4026, 0.3964, 0.2634], ["O", 0.6251, 0.7655, 0.6243], ["Mg", 0.1865, 0.8003, 0.0987], ["Mg", 0.9704, 0.7091, 0.1188], ["La", 0.3435, 0.8912, 0.319], ["Mg", 0.7565, 0.21, 0.6326], ["Mg", 0.9528, 0.5384, 0.5287], ["Mg", 0.4141, 0.5889, 0.7296], ["Mg", 0.0972, 0.1518, 0.5108], ["O", 0.8885, 0.1741, 0.0608], ["La", 0.0957, 0.936, 0.8179], ["La", 0.3698, 0.6402, 0.9767], ["Mg", 0.1006, 0.6715, 0.8766], ["Mg", 0.4703, 0.8321, 0.6461], ["O", 0.5645, 0.3487, 0.2813], ["Mg", 0.8285, 0.3233, 0.0793], ["Mg", 0.1883, 0.2162, 0.961], ["La", 0.7324, 0.5625, 0.0132], ["O", 0.2396, 0.0668, 0.8893], ["O", 0.7015, 0.601, 0.2145], ["O", 0.6158, 0.3013, 0.7226], ["Mg", 0.3283, 0.1471, 0.1601], ["O", 0.1107, 0.4402, 0.199], ["La", 0.1708, 0.6144, 0.278], ["O", 0.3046, 0.273, 0.2991], ["Mg", 0.1598, 0.9161, 0.5604], ["O", 0.7132, 0.2954, 0.4847], ["La", 0.4962, 0.6286, 0.2359], ["O", 0.6764, 0.0614, 0.3759], ["O", 0.1789, 0.8014, 0.4162], ["O", 0.946, 0.9882, 0.9429], ["Mg", 0.6983, 0.2472, 0.8597], ["Mg", 0.5991, 0.0328, 0.5359], ["O", 0.0837, 0.0453, 0.6538], ["La", 0.8717, 0.2164, 0.3701], ["La", 0.1952, 0.4247, 0.7718], ["O", 0.3454, 0.52, 0.3646], ["O", 0.349, 0.4166, 0.6077], ["O", 0.8195, 0.3577, 0.2411], ["Mg", 0.7273, 0.7092, 0.7364], ["Mg", 0.4584, 0.2764, 0.6445], ["O", 0.7325, 0.5503, 0.8104], ["Mg", 0.3073, 0.9525, 0.9889], ["Mg", 0.6976, 0.4543, 0.3155], ["Mg", 0.5967, 0.222, 0.3902], ["O", 0.5452, 0.5223, 0.6525], ["O", 0.6725, 0.0943, 0.9054], ["O", 0.2458, 0.055, 0.4711], ["Mg", 0.9755, 0.2744, 0.6892], ["Mg", 0.5886, 0.4502, 0.7962], ["La", 0.2121, 0.3867, 0.4719], ["Mg", 0.9086, 0.0204, 0.5904], ["O", 0.5224, 0.9946, 0.6919], ["O", 0.5481, 0.8263, 0.2611], ["O", 0.8244, 0.7344, 0.0464], ["Mg", 0.3855, 0.3799, 0.9908], ["Mg", 0.0002, 0.8548, 0.3667], ["O", 0.4631, 0.966, 0.9432], ["O", 0.6217, 0.1381, 0.1338], ["La", 0.7136, 0.476, 0.576], ["O", 0.8655, 0.645, 0.6393], ["Mg", 0.079, 0.4784, 0.0209], ["O", 0.246, 0.9581, 0.1385], ["O", 0.7449, 0.0419, 0.6278], ["Mg", 0.671, 0.9921, 0.7695], ["Mg", 0.3797, 0.0397, 0.5867], ["O", 0.1645, 0.179, 0.1177], ["O", 0.3645, 0.6822, 0.5943], ["Mg", 0.7548, 0.0726, 0.0542], ["O", 0.424, 0.4801, 0.119], ["Mg", 0.5849, 0.0129, 0.2351], ["O", 0.7332, 0.9433, 0.1519], ["O", 0.0488, 0.8356, 0.1903], ["Mg", 0.9443, 0.4659, 0.2221], ["O", 0.976, 0.8822, 0.5338], ["O", 0.5632, 0.7093, 0.0362], ["Mg", 0.7961, 0.9598, 0.3038], ["Mg", 0.3934, 0.0302, 0.797], ["O", 0.4776, 0.9133, 0.4855], ["O", 0.9167, 0.4224, 0.641], ["O", 0.1166, 0.6469, 0.048], ["O", 0.0402, 0.5196, 0.8512], ["O", 0.819, 0.8067, 0.3527], ["O", 0.6781, 0.3523, 0.9965], ["O", 0.9702, 0.7759, 0.8256], ["Mg", 0.8533, 0.844, 0.9259], ["Mg", 0.5538, 0.8237, 0.9092], ["O", 0.2256, 0.8166, 0.9298], ["Mg", 0.5772, 0.2926, 0.1227], ["La", 0.0355, 0.0288, 0.1398], ["O", 0.1136, 0.5597, 0.4886], ["La", 0.6376, 0.7796, 0.446], ["O", 0.4241, 0.0627, 0.268], ["O", 0.7078, 0.8425, 0.8421], ["O", 0.3537, 0.1684, 0.7097], ["Mg", 0.9717, 0.7664, 0.6521], ["O", 0.9466, 0.0249, 0.3172], ["O", 0.4237, 0.2291, 0.0447], ["Mg", 0.9342, 0.1564, 0.8994], ["O", 0.3144, 0.7225, 0.1844], ["Mg", 0.2856, 0.7696, 0.7512], ["Mg", 0.8995, 0.5297, 0.7659], ["O", 0.9727, 0.6229, 0.2562], ["O", 0.0698, 0.2562, 0.377], ["Mg", 0.8273, 0.6499, 0.318], ["O", 0.8284, 0.5204, 0.4158], ["O", 0.1377, 0.7761, 0.6673]]}, "run_times": ["r²SCAN and HSE06 on the channel's crystal in our DFT code (8 atoms): 8 s on 16 vCPUs (Intel Xeon).", "melt, quench and vibrations of the glass with PET-MAD, 6 runs (126 atoms): 1,002 to 2,464 s each on 4 vCPUs (AMD EPYC, Intel Xeon).", "r²SCAN relaxation of the glass in our DFT code, 6 runs (126 atoms): 178 to 383 s each on 16 vCPUs (AMD EPYC, Intel Xeon).", "levels of the glass in our DFT code, once with HSE06 and twice with dielectric-dependent PBE0, 6 runs (126 atoms): 284 to 640 s each on 16 vCPUs (AMD EPYC, Intel Xeon).", "melt and quench of the insulator on the channel with PET-MAD, 10 runs (285 atoms): 657 to 2,538 s each on 16 vCPUs (AMD EPYC, Intel Xeon).", "r²SCAN relaxation of the stack in our DFT code, 10 runs (381 atoms): 284 to 684 s each on 16 vCPUs (Intel Xeon)."]}